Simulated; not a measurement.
{"series": "A molecule breaks one of a surface atom's bonds (the etchant: HF; the proton's relay: none; the surface: Si(100)-(2×1), with one F on each dimer atom; the site: 1; the atom's end groups: F; the atom's bonds to the solid: 3; the reacting element: C; the kind of bond: one to the solid)", "what_changes": "the bond", "about": "These values are gathered from the members' own records, and the series may have further members that aren't given here. A pair of members is compared in the methods that have both. The methods disagree on it if two put it in opposite orders, each by more than any stated margin, and it's otherwise too close to tell if one is within that margin. Signs are counted likewise. A percentage is null where the mean size is within the margin. Agreement between methods doesn't show that they're right.", "quantities": [{"quantity": "the adsorption energy, in eV", "methods_and_checks": [{"for": ["to *Si (a back bond), with H going to the reacting atom"], "about": "Plane-wave PAW DFT on slabs in VASP 6.6.1, with no zero-point terms. A learned potential proposed the structures, r²SCAN+rVV10 converged them, and any other method is a single point on those. Where 17 saddles from the same search were set against experiments, mostly for small molecules on silicon and metals, r²SCAN+rVV10's energy from the gas was off by 0.38 eV on average (70% of their mean size), and too low in 16. Against seven measured activation energies of eliminations from silanes, halodisilanes and germanes in the gas, r²SCAN+rVV10 with zero-point terms was off by 0.18 eV on average (8%), and missed our mark on the changes between like reactions (0.28 eV off, or about 100% of their mean size). On those molecules ωB97M-V (7%) and CCSD(T) (5%) met our marks. The highest step of one atom's removal didn't predict the measured activation energies of eight whole etches of Si and SiO₂, and missed our mark. Three of those, all by halogens or their atoms, had a stage for which no path to a stable product was found, and the other five were off by 0.8 eV on average (about 80%). These checks, and any counts of repeated searches, are from calculations in our DFT code, another code. The quickest 26 of 28 steps that were searched afresh in both codes had the same sort of outcome, though in one a search found only a part of the path. Their r²SCAN+rVV10 barriers and other energies differed by a mean 0.018 eV (under 2%), and by at most 0.05 eV but for two reaction energies (0.13 and 0.28 eV), whose searches probably found different products. The other 2 weren't compared. RPBE has no dispersion term, so can put a state that dispersion binds, as it does a large adsorbed molecule, far too high. The methods' agreement is therefore also counted without it. A value “on a cluster” is a hybrid's on the slab, corrected to the named method on a cluster that is cut from it, and so isn't independent of that hybrid's."}, {"for": ["to *SiF (a dimer bond), with H going to the reacting atom"], "about": "Plane-wave PAW DFT on slabs in VASP 6.6.1, with no zero-point terms. A learned potential proposed the structures, r²SCAN+rVV10 converged them, and any other method is a single point on those. Where 17 saddles from the same search were set against experiments, mostly for small molecules on silicon and metals, r²SCAN+rVV10's energy from the gas was off by 0.38 eV on average (70% of their mean size), and too low in 16. Against seven measured activation energies of eliminations from silanes, halodisilanes and germanes in the gas, r²SCAN+rVV10 with zero-point terms was off by 0.18 eV on average (8%), and missed our mark on the changes between like reactions (0.28 eV off, or about 100% of their mean size). On those molecules ωB97M-V (7%) and CCSD(T) (5%) met our marks. The highest step of one atom's removal didn't predict the measured activation energies of eight whole etches of Si and SiO₂, and missed our mark. Three of those, all by halogens or their atoms, had a stage for which no path to a stable product was found, and the other five were off by 0.8 eV on average (about 80%). These checks, and any counts of repeated searches, are from calculations in our DFT code, another code. The quickest 26 of 28 steps that were searched afresh in both codes had the same sort of outcome, though in one a search found only a part of the path. Their r²SCAN+rVV10 barriers and other energies differed by a mean 0.018 eV (under 2%), and by at most 0.05 eV but for two reaction energies (0.13 and 0.28 eV), whose searches probably found different products. The other 2 weren't compared. RPBE has no dispersion term, so can put a state that dispersion binds, as it does a large adsorbed molecule, far too high. The methods' agreement is therefore also counted without it."}], "members": [{"member": "to *Si (a back bond), with H going to the reacting atom", "r²SCAN+rVV10": -0.43, "HSE06-D3(BJ)": -0.3, "rev-vdW-DF2": -0.36, "RPBE": 0.01, "ωB97M-V on a cluster": -0.35}, {"member": "to *SiF (a dimer bond), with H going to the reacting atom", "r²SCAN+rVV10": -0.43, "HSE06-D3(BJ)": -0.31, "rev-vdW-DF2": -0.36, "RPBE": 0.01}], "agreement": {"margin": 0.03, "all methods but RPBE and ωB97M-V on a cluster": {"on_each_member's_sign": {"agree": 2, "disagree": 0}, "on_each_pair's_order": {"agree": 0, "disagree": 0, "too_close_to_tell": 1}}, "all methods": {"on_each_member's_sign": {"agree": 0, "disagree": 0, "too_close_to_tell": 2}, "on_each_pair's_order": {"agree": 0, "disagree": 0, "too_close_to_tell": 1}}, "HSE06-D3(BJ) against r²SCAN+rVV10": {"on_each_member's_sign": {"agree": 2, "disagree": 0}, "on_each_pair's_order": {"agree": 0, "disagree": 0, "too_close_to_tell": 1}, "mean_difference": 0.125, "mean_absolute_difference_as_percent_of_the_mean_size": 29.1, "mean_absolute_difference_in_changes_between_members_as_percent_of_their_mean_size": null}, "rev-vdW-DF2 against r²SCAN+rVV10": {"on_each_member's_sign": {"agree": 2, "disagree": 0}, "on_each_pair's_order": {"agree": 0, "disagree": 0, "too_close_to_tell": 1}, "mean_difference": 0.07, "mean_absolute_difference_as_percent_of_the_mean_size": 16.3, "mean_absolute_difference_in_changes_between_members_as_percent_of_their_mean_size": null}, "RPBE against r²SCAN+rVV10": {"on_each_member's_sign": {"agree": 0, "disagree": 0, "too_close_to_tell": 2}, "on_each_pair's_order": {"agree": 0, "disagree": 0, "too_close_to_tell": 1}, "mean_difference": 0.44, "mean_absolute_difference_as_percent_of_the_mean_size": 102.3, "mean_absolute_difference_in_changes_between_members_as_percent_of_their_mean_size": null}}}, {"quantity": "the reaction energy, in eV", "methods_and_checks": [{"for": ["to *Si (a back bond), with H going to the reacting atom"], "about": "Plane-wave PAW DFT on slabs in VASP 6.6.1, with no zero-point terms. A learned potential proposed the structures, r²SCAN+rVV10 converged them, and any other method is a single point on those. Where 17 saddles from the same search were set against experiments, mostly for small molecules on silicon and metals, r²SCAN+rVV10's energy from the gas was off by 0.38 eV on average (70% of their mean size), and too low in 16. Against seven measured activation energies of eliminations from silanes, halodisilanes and germanes in the gas, r²SCAN+rVV10 with zero-point terms was off by 0.18 eV on average (8%), and missed our mark on the changes between like reactions (0.28 eV off, or about 100% of their mean size). On those molecules ωB97M-V (7%) and CCSD(T) (5%) met our marks. The highest step of one atom's removal didn't predict the measured activation energies of eight whole etches of Si and SiO₂, and missed our mark. Three of those, all by halogens or their atoms, had a stage for which no path to a stable product was found, and the other five were off by 0.8 eV on average (about 80%). These checks, and any counts of repeated searches, are from calculations in our DFT code, another code. The quickest 26 of 28 steps that were searched afresh in both codes had the same sort of outcome, though in one a search found only a part of the path. Their r²SCAN+rVV10 barriers and other energies differed by a mean 0.018 eV (under 2%), and by at most 0.05 eV but for two reaction energies (0.13 and 0.28 eV), whose searches probably found different products. The other 2 weren't compared. RPBE has no dispersion term, so can put a state that dispersion binds, as it does a large adsorbed molecule, far too high. The methods' agreement is therefore also counted without it. A value “on a cluster” is a hybrid's on the slab, corrected to the named method on a cluster that is cut from it, and so isn't independent of that hybrid's."}, {"for": ["to *SiF (a dimer bond), with H going to the reacting atom"], "about": "Plane-wave PAW DFT on slabs in VASP 6.6.1, with no zero-point terms. A learned potential proposed the structures, r²SCAN+rVV10 converged them, and any other method is a single point on those. Where 17 saddles from the same search were set against experiments, mostly for small molecules on silicon and metals, r²SCAN+rVV10's energy from the gas was off by 0.38 eV on average (70% of their mean size), and too low in 16. Against seven measured activation energies of eliminations from silanes, halodisilanes and germanes in the gas, r²SCAN+rVV10 with zero-point terms was off by 0.18 eV on average (8%), and missed our mark on the changes between like reactions (0.28 eV off, or about 100% of their mean size). On those molecules ωB97M-V (7%) and CCSD(T) (5%) met our marks. The highest step of one atom's removal didn't predict the measured activation energies of eight whole etches of Si and SiO₂, and missed our mark. Three of those, all by halogens or their atoms, had a stage for which no path to a stable product was found, and the other five were off by 0.8 eV on average (about 80%). These checks, and any counts of repeated searches, are from calculations in our DFT code, another code. The quickest 26 of 28 steps that were searched afresh in both codes had the same sort of outcome, though in one a search found only a part of the path. Their r²SCAN+rVV10 barriers and other energies differed by a mean 0.018 eV (under 2%), and by at most 0.05 eV but for two reaction energies (0.13 and 0.28 eV), whose searches probably found different products. The other 2 weren't compared. RPBE has no dispersion term, so can put a state that dispersion binds, as it does a large adsorbed molecule, far too high. The methods' agreement is therefore also counted without it."}], "members": [{"member": "to *Si (a back bond), with H going to the reacting atom", "r²SCAN+rVV10": -0.99, "HSE06-D3(BJ)": -0.78, "rev-vdW-DF2": -0.77, "RPBE": -0.32, "ωB97M-V on a cluster": -0.92}, {"member": "to *SiF (a dimer bond), with H going to the reacting atom", "r²SCAN+rVV10": -2.48, "HSE06-D3(BJ)": -2.32, "rev-vdW-DF2": -2.22, "RPBE": -1.83}], "agreement": {"margin": 0.03, "all methods but RPBE and ωB97M-V on a cluster": {"on_each_member's_sign": {"agree": 2, "disagree": 0}, "on_each_pair's_order": {"agree": 1, "disagree": 0}}, "all methods": {"on_each_member's_sign": {"agree": 2, "disagree": 0}, "on_each_pair's_order": {"agree": 1, "disagree": 0}}, "HSE06-D3(BJ) against r²SCAN+rVV10": {"on_each_member's_sign": {"agree": 2, "disagree": 0}, "on_each_pair's_order": {"agree": 1, "disagree": 0}, "mean_difference": 0.185, "mean_absolute_difference_as_percent_of_the_mean_size": 10.7, "mean_absolute_difference_in_changes_between_members_as_percent_of_their_mean_size": 3.4}, "rev-vdW-DF2 against r²SCAN+rVV10": {"on_each_member's_sign": {"agree": 2, "disagree": 0}, "on_each_pair's_order": {"agree": 1, "disagree": 0}, "mean_difference": 0.24, "mean_absolute_difference_as_percent_of_the_mean_size": 13.8, "mean_absolute_difference_in_changes_between_members_as_percent_of_their_mean_size": 2.7}, "RPBE against r²SCAN+rVV10": {"on_each_member's_sign": {"agree": 2, "disagree": 0}, "on_each_pair's_order": {"agree": 1, "disagree": 0}, "mean_difference": 0.66, "mean_absolute_difference_as_percent_of_the_mean_size": 38.0, "mean_absolute_difference_in_changes_between_members_as_percent_of_their_mean_size": 1.3}}}]}